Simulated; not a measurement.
{"formula": "Ti2GaB2", "space_group": "Cmmm", "property": "plasma frequency and Fermi velocity", "method": {"name": "r²SCAN", "program": "The DFT code and BoltzTraP2 26.3.1", "known_error": "In our tests on 28 metals, its plasma frequencies missed the measured ones by 13% in the median and were mostly too high, most of all in the magnets Fe and FeSn, at 1.7 and 2.6 times the measured."}, "notes": ["BoltzTraP2 interpolated the bands from 600 irreducible k-points. The sums over the Fermi surface are at 300 K, without spin–orbit coupling. The plasma frequency is Drude's, unscreened. All electrons are taken to have one mean free path λ, which isn't calculated. Correlations that make electrons heavier are left out."], "values": {"plasma_frequency_eV": 3.39, "rms_fermi_velocity_1e5_m_per_s": 3.97, "resistivity_times_mean_free_path_1e-16_ohm_m2": 17.9, "lowest_plasma_frequency_eV": 2.78, "highest_plasma_frequency_eV": 4.11, "resistivity_times_mean_free_path_along_best_axis_1e-16_ohm_m2": 12.1, "resistivity_times_mean_free_path_along_worst_axis_1e-16_ohm_m2": 25.7}, "structure": {"cell": {"a": 3.03, "b": 11.13, "c": 3.316}, "sites": [["Ti", "4i", 0, 0.1417, 0], ["Ga", "2c", 0.5, 0, 0.5], ["B", "4j", 0, 0.2882, 0.5]], "relaxed_in": "r²SCAN", "starting_structure": "a calculated one from the Open Quantum Materials Database"}, "ground_state": {"method": "r²SCAN", "program": "dft", "energy_above_hull_meV_per_atom": 69, "magnetic_order": "none"}, "notes_on_the_results": {"notes": ["The plasma frequency is 4.11 eV along c, 3.14 along a and 2.78 along b, with a root mean square of 3.39. On their own k-mesh, these sums have 0.31 states per eV and atom at the Fermi level.", "The resistivity times λ is 12.1 × 10⁻¹⁶ Ω m² along c, 21.6 along a and 25.7 along b, with a harmonic mean of 17.9."]}, "run_times": {"this_property": ["r²SCAN single point with band energies, 3 runs (5 atoms, 864 k-points): from 7 s (bands at 240 k-points) to 9 s (bands at 320 k-points) on 4 vCPUs (Intel Xeon), summing to 25 s.", "BoltzTraP2, band interpolation and Boltzmann transport, 2 runs (5 atoms, 3 bands): 5 s (240 irreducible k-points) and 7 s (600 irreducible k-points) on 4 vCPUs (AMD EPYC).", "Together these used 2.5 vCPU-minutes."]}}